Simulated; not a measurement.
{"material": "amorphous SiO₂/largely crystalline HfO₂ with an oxide layer of 75% Ta and 25% Y", "family": "dipole layers between amorphous silica and largely crystalline hafnia", "design": {"dopant": "Ta", "codopant": "Y", "share": 25}, "added_cations_1e14_per_cm2": {"Ta": 5.44, "Y": 1.81}, "method": "Learned potentials made this structure. NEP89 quenched the two films, and PET-MAD relaxed them, and then, with every mass set to 25 u, melted the middle of the stack at 5000 K, held it at 3200 K for 4.5 ps, cooled it to 1400 K in 9 ps and then to 100 K, and relaxed it. r²SCAN at 500 eV (PAW, Γ point, dipole correction) then relaxed it for up to 12 steps, towards 0.12 eV/Å. Atoms tagged 0 stayed where the potentials put them, and those tagged 2 moved as one body. The undoped stacks' and crystalline oxides' values were calculated beforehand in the DFT code, with the same PAW files. A threshold shift is the vacuum step of a blank, which is the same stack with a layer of HfO₂, less this stack's.", "check_against_measurements": "This method missed its check: for six elements, differences between mean shifts were 0.32 V off, where 0.25 was allowed and predicting no change gives 0.44. That supports a large change's direction, and not its size. The other quantities are unchecked. Measured with Y alone, in other stacks: −0.14 V for 0.1 nm of its oxide, and −0.22 V for 0.7 nm (Zheng et al., IEEE Transactions on Electron Devices, 2022).", "limits": "There is no silicon channel, gate metal or fixed charge, and the layer was put at the interface by hand. The potentials have no explicit long-range electrostatics. PET-MAD's energies favour large dipoles more than r²SCAN's do, so it probably exaggerates differences between layers. The slab's free faces can set its gap. The melt's height is fixed by an assumed volume for each oxide, which the added thickness mostly repeats.", "note": "This is one small glass. Its step scatters from glass to glass by 0.6 to 1.2 V, depending on the layer, so only the mean of many is a prediction. A state's shares are as the DFT code divides it among the atoms, and another division would give other shares.", "zero_of_the_shifts": "The blank only adds HfO₂ to HfO₂, which should shift nothing, yet its vacuum step lies 0.26 ± 0.05 V from that of the stack with no layer, for an unknown cause. So the zero of these shifts is unsure by about that much, and those from the blank were mostly more negative than the measured ones. This layer's mean shift is negative from the blank and positive from the stack with no layer, so the calculation doesn't show which way it moves a threshold.", "threshold_shift_of_all_cells_V": {"mean": -0.207, "standard_error": 0.069, "cells": 126, "mean_from_the_stack_with_no_layer": 0.056}, "r2SCAN": {"vacuum_step_hafnia_less_silica_eV": -0.909, "slab_gap_eV": 3.63, "highest_filled_state_shares": {"O": 0.94, "Si": 0.0, "Hf": 0.05, "Ta": 0.0, "Y": 0.0}, "lowest_empty_state_shares": {"O": 0.34, "Si": 0.0, "Hf": 0.04, "Ta": 0.6, "Y": 0.01}, "threshold_shift_V": -0.089, "largest_force_left_eV_per_angstrom": 0.084, "dopants": {"Ta": {"effective_coordination_number": 5.02, "oxygen_bond_angstrom": 1.929, "share_of_its_oxygens_on_Si": 0.22, "share_of_its_oxygens_on_Hf": 0.67}, "Y": {"effective_coordination_number": 4.95, "oxygen_bond_angstrom": 2.216, "share_of_its_oxygens_on_Si": 0.0, "share_of_its_oxygens_on_Hf": 0.91}}, "Si_O_Si_bridges": 44, "oxygens_on_one_Si": 8, "O_O_bonds": 0}, "structure_from_the_learned_potentials": {"cell_angstrom": [10.5, 10.5, 30.0], "elements": "O O Si Si Si Si O Si O O O Si O O O O O O O O Si Si Si Si O O O O O O O Si O O O O O O Si O Si O O O Si Si Si Si O O Si Si Si O O O Si O O O O O O Si Si Si O O O O O O Hf O O O Hf O Hf O O Hf Hf O Hf O O O O Hf O Hf Hf O O O O O O O O O O O O O O O O Hf O O Hf Hf O Hf O O O O Hf Hf Hf O Hf Hf Hf Hf O O O O O O Hf O O O O Hf Hf O O Hf O O O O Ta Ta Ta O Ta Y Ta O O O O O O O O O Y O O O Ta O", "tags": "01000011111001110101001001000010001001101101101111101111101100010011000011211122222122212221112211222121211111121222211212121221121122211211212111111111111111111111111111", "positions_angstrom": [[1.488, 1.186, 7.18], [3.196, 1.325, 10.011], [5.208, 3.607, 6.524], [2.001, 6.512, 8.745], [0.108, 1.765, 7.875], [2.524, 10.424, 6.954], [1.733, 2.936, 11.274], [0.274, 9.49, 11.993], [4.902, 4.166, 12.696], [4.789, 9.951, 10.676], [6.752, 3.886, 10.064], [10.142, 4.735, 8.174], [2.964, 9.984, 8.473], [7.737, 8.446, 18.781], [7.238, 0.084, 11.063], [0.359, 8.494, 18.237], [0.076, 7.246, 5.381], [6.001, 6.536, 12.397], [6.92, 10.474, 6.393], [5.806, 9.598, 13.132], [5.449, 0.636, 6.727], [6.545, 5.991, 6.666], [4.737, 5.6, 11.958], [3.738, 6.014, 6.389], [5.057, 3.62, 8.141], [8.387, 7.599, 13.214], [7.717, 6.801, 5.91], [5.443, 2.107, 6.047], [2.614, 6.814, 5.556], [1.752, 9.341, 6.022], [2.233, 7.134, 10.174], [5.653, 4.68, 9.204], [9.348, 0.839, 7.365], [1.266, 7.563, 7.749], [7.424, 8.006, 10.748], [9.539, 5.99, 7.354], [3.376, 6.123, 7.974], [1.144, 8.117, 12.218], [1.245, 3.927, 12.45], [9.103, 8.836, 6.496], [5.778, 0.088, 11.823], [0.453, 1.579, 9.457], [10.342, 3.314, 7.394], [1.226, 0.273, 11.624], [8.196, 4.227, 10.688], [9.23, 7.217, 6.31], [5.249, 2.789, 13.488], [7.516, 6.962, 11.987], [4.682, 5.34, 10.337], [9.229, 4.325, 9.455], [1.668, 1.494, 10.565], [4.172, 0.146, 9.352], [1.923, 6.765, 11.716], [8.366, 3.1, 11.818], [0.975, 5.449, 11.869], [2.354, 4.12, 13.57], [9.036, 8.587, 14.336], [7.96, 9.428, 8.59], [4.297, 2.666, 14.838], [9.614, 9.419, 10.843], [6.523, 4.466, 6.098], [3.907, 4.44, 5.961], [3.986, 0.092, 6.207], [8.071, 9.404, 10.252], [1.427, 7.761, 6.132], [8.323, 10.082, 7.163], [8.28, 5.645, 11.48], [3.388, 6.44, 12.366], [5.176, 6.732, 6.199], [1.083, 5.178, 8.785], [6.45, 5.825, 8.316], [5.37, 0.556, 8.346], [7.605, 1.593, 20.557], [3.825, 8.36, 18.51], [7.545, 4.282, 22.797], [6.309, 0.672, 16.334], [7.438, 7.213, 20.324], [9.351, 2.839, 20.594], [7.546, 8.063, 24.176], [0.551, 6.816, 22.595], [4.046, 4.288, 22.807], [5.796, 5.399, 23.08], [4.044, 8.066, 24.182], [8.491, 3.02, 17.387], [5.796, 0.155, 23.089], [0.546, 4.287, 22.806], [9.295, 1.517, 24.569], [7.833, 0.742, 18.72], [2.295, 1.522, 24.576], [4.045, 2.818, 24.2], [5.796, 1.519, 24.566], [9.286, 9.585, 19.101], [8.954, 4.376, 19.273], [0.252, 3.619, 18.498], [2.296, 9.214, 24.613], [2.296, 3.967, 24.619], [2.35, 0.236, 16.976], [1.23, 6.236, 18.681], [9.292, 3.962, 24.618], [0.548, 9.541, 22.796], [4.038, 1.569, 22.613], [5.261, 8.084, 15.898], [2.294, 6.772, 24.56], [10.499, 3.18, 13.137], [7.544, 1.564, 22.611], [2.11, 2.837, 20.543], [9.518, 5.722, 17.446], [9.466, 8.162, 20.583], [7.124, 3.404, 19.856], [4.18, 1.482, 16.85], [0.574, 0.394, 19.086], [4.034, 6.817, 22.596], [10.175, 3.918, 16.458], [0.548, 8.064, 24.181], [5.798, 9.21, 24.608], [2.296, 0.16, 23.094], [7.546, 9.537, 22.79], [2.393, 0.356, 20.898], [9.493, 0.048, 16.986], [4.044, 9.541, 22.796], [2.378, 9.876, 18.931], [0.546, 2.817, 24.201], [3.941, 1.715, 20.568], [9.297, 6.767, 24.548], [0.506, 1.733, 20.526], [9.296, 5.398, 23.08], [2.295, 5.404, 23.085], [4.147, 7.157, 20.443], [3.955, 5.553, 16.003], [5.799, 3.964, 24.619], [9.382, 5.615, 20.764], [3.053, 3.072, 17.262], [5.794, 6.77, 24.547], [0.547, 1.569, 22.614], [7.546, 2.815, 24.197], [2.334, 5.72, 20.955], [9.21, 0.3, 20.933], [9.294, 9.208, 24.606], [4.396, 3.549, 19.937], [2.765, 4.03, 15.464], [9.297, 0.154, 23.089], [2.232, 7.661, 16.41], [7.544, 6.811, 22.592], [0.712, 7.084, 20.477], [8.942, 4.483, 14.879], [5.751, 8.232, 20.66], [5.637, 3.155, 17.591], [5.245, 1.516, 12.419], [8.064, 1.262, 16.874], [0.394, 6.964, 17.001], [5.817, 9.659, 15.036], [7.286, 5.678, 18.84], [3.926, 7.183, 16.952], [0.68, 0.522, 15.674], [8.677, 3.072, 13.744], [4.235, 0.067, 15.241], [5.78, 0.84, 20.968], [9.01, 1.693, 15.084], [5.702, 5.69, 20.867], [10.092, 9.674, 13.533], [9.97, 7.9, 15.489], [4.301, 5.901, 18.585], [1.176, 5.284, 16.131], [2.26, 8.326, 20.436], [2.345, 4.371, 19.06], [3.996, 0.746, 18.785], [6.775, 2.849, 14.02], [1.027, 2.641, 15.696], [5.745, 4.423, 18.928], [7.806, 9.408, 15.005]]}, "structure_after_r2SCAN": {"cell_angstrom": [10.5, 10.5, 30.0], "elements": "O O Si Si Si Si O Si O O O Si O O O O O O O O Si Si Si Si O O O O O O O Si O O O O O O Si O Si O O O Si Si Si Si O O Si Si Si O O O Si O O O O O O Si Si Si O O O O O O Hf O O O Hf O Hf O O Hf Hf O Hf O O O O Hf O Hf Hf O O O O O O O O O O O O O O O O Hf O O Hf Hf O Hf O O O O Hf Hf Hf O Hf Hf Hf Hf O O O O O O Hf O O O O Hf Hf O O Hf O O O O Ta Ta Ta O Ta Y Ta O O O O O O O O O Y O O O Ta O", "tags": "01000011111001110101001001000010001001101101101111101111101100010011000011211122222122212221112211222121211111121222211212121221121122211211212111111111111111111111111111", "positions_angstrom": [[1.488, 1.186, 7.18], [3.231, 1.348, 9.983], [5.208, 3.607, 6.524], [2.001, 6.512, 8.745], [0.108, 1.765, 7.875], [2.524, 10.424, 6.954], [1.781, 3.1, 11.007], [0.39, 9.577, 11.898], [5.098, 4.245, 12.609], [4.837, 9.948, 10.644], [6.741, 3.88, 10.066], [10.142, 4.735, 8.174], [2.964, 9.984, 8.473], [8.087, 8.428, 18.41], [7.354, 0.06, 10.958], [0.67, 8.471, 18.001], [0.076, 7.246, 5.381], [6.083, 6.644, 12.324], [6.92, 10.474, 6.393], [6.016, 9.608, 12.982], [5.449, 0.636, 6.727], [6.545, 5.991, 6.666], [4.834, 5.683, 11.918], [3.738, 6.014, 6.389], [5.057, 3.62, 8.141], [8.501, 7.602, 13.162], [7.717, 6.801, 5.91], [5.443, 2.107, 6.047], [2.614, 6.814, 5.556], [1.752, 9.341, 6.022], [2.325, 7.192, 10.126], [5.653, 4.68, 9.204], [9.348, 0.839, 7.365], [1.266, 7.563, 7.749], [7.657, 7.924, 10.682], [9.539, 5.99, 7.354], [3.376, 6.123, 7.974], [1.329, 8.263, 12.152], [1.369, 4.04, 12.251], [9.103, 8.836, 6.496], [5.901, 0.106, 11.702], [0.447, 1.565, 9.443], [10.342, 3.314, 7.394], [1.289, 0.415, 11.617], [8.206, 4.16, 10.661], [9.23, 7.217, 6.31], [5.429, 2.82, 13.306], [7.633, 6.93, 11.96], [4.701, 5.394, 10.31], [9.205, 4.366, 9.426], [1.704, 1.582, 10.495], [4.172, 0.146, 9.352], [2.056, 6.882, 11.682], [8.467, 2.927, 11.639], [1.075, 5.598, 11.816], [2.566, 4.097, 13.282], [9.182, 8.621, 14.228], [7.96, 9.428, 8.59], [4.444, 2.638, 14.605], [9.76, 9.448, 10.732], [6.523, 4.466, 6.098], [3.907, 4.44, 5.961], [3.986, 0.092, 6.207], [8.195, 9.373, 10.209], [1.427, 7.761, 6.132], [8.323, 10.082, 7.163], [8.293, 5.506, 11.585], [3.503, 6.541, 12.348], [5.176, 6.732, 6.199], [1.083, 5.178, 8.785], [6.45, 5.825, 8.316], [5.37, 0.556, 8.346], [7.893, 1.612, 20.202], [4.059, 8.384, 18.166], [7.854, 4.35, 22.434], [6.493, 0.691, 16.116], [7.738, 7.248, 19.974], [9.599, 2.887, 20.328], [7.855, 8.131, 23.813], [0.859, 6.884, 22.231], [4.354, 4.356, 22.443], [6.105, 5.466, 22.717], [4.352, 8.134, 23.819], [8.786, 2.9, 17.08], [6.105, 0.222, 22.726], [0.854, 4.355, 22.443], [9.604, 1.585, 24.206], [8.103, 0.682, 18.395], [2.603, 1.59, 24.213], [4.354, 2.886, 23.837], [6.104, 1.587, 24.203], [9.594, 9.606, 18.801], [9.224, 4.398, 19.0], [0.532, 3.583, 18.264], [2.604, 9.282, 24.25], [2.604, 4.034, 24.256], [2.6, 0.273, 16.696], [1.586, 6.251, 18.335], [9.601, 4.03, 24.255], [0.857, 9.609, 22.433], [4.347, 1.636, 22.25], [5.516, 8.025, 15.638], [2.603, 6.839, 24.196], [10.615, 3.317, 12.913], [7.853, 1.632, 22.248], [2.426, 2.873, 20.246], [9.812, 5.691, 17.228], [9.759, 8.216, 20.293], [7.397, 3.398, 19.462], [4.424, 1.521, 16.559], [0.866, 0.428, 18.765], [4.342, 6.885, 22.233], [10.414, 3.918, 16.218], [0.856, 8.132, 23.818], [6.106, 9.278, 24.245], [2.604, 0.228, 22.731], [7.854, 9.605, 22.427], [2.702, 0.411, 20.547], [9.832, 0.025, 16.678], [4.353, 9.609, 22.433], [2.667, 9.927, 18.639], [0.854, 2.885, 23.838], [4.251, 1.755, 20.225], [9.606, 6.835, 24.185], [0.783, 1.829, 20.15], [9.604, 5.466, 22.717], [2.604, 5.472, 22.722], [4.439, 7.205, 20.096], [4.156, 5.556, 15.677], [6.107, 4.032, 24.256], [9.682, 5.673, 20.425], [3.264, 3.095, 16.981], [6.102, 6.838, 24.184], [0.856, 1.637, 22.25], [7.854, 2.883, 23.834], [2.639, 5.778, 20.604], [9.519, 0.358, 20.581], [9.603, 9.275, 24.243], [4.702, 3.581, 19.593], [2.958, 4.04, 15.194], [9.606, 0.222, 22.726], [2.446, 7.68, 16.051], [7.853, 6.878, 22.229], [1.016, 7.147, 20.122], [9.093, 4.443, 14.735], [6.051, 8.273, 20.268], [5.87, 3.254, 17.203], [5.4, 1.562, 12.231], [8.34, 1.162, 16.546], [0.668, 6.963, 16.729], [6.007, 9.661, 14.869], [7.583, 5.698, 18.509], [4.129, 7.178, 16.637], [0.985, 0.532, 15.364], [8.827, 3.056, 13.563], [4.424, 0.054, 15.006], [6.08, 0.867, 20.62], [9.223, 1.61, 14.739], [6.002, 5.737, 20.512], [10.19, 9.711, 13.406], [10.151, 7.888, 15.299], [4.574, 5.937, 18.247], [1.385, 5.3, 15.793], [2.562, 8.376, 20.139], [2.654, 4.387, 18.766], [4.307, 0.758, 18.462], [6.93, 2.863, 13.88], [1.236, 2.65, 15.402], [6.029, 4.472, 18.569], [8.018, 9.502, 14.928]]}, "run_times": ["melt and quench of 2 cells with the learned potential PET-MAD, 64 runs (170 atoms): 2,291 to 6,774 s each on 4 vCPUs (AMD EPYC, Intel Xeon).", "r²SCAN relaxation, 128 runs (170 atoms): 118 to 1,296 s each on 16 vCPUs (AMD EPYC, Intel Xeon).", "HSE06 single point, 4 runs (170 atoms): 442 to 1,157 s each on 16 vCPUs (AMD EPYC)."]}